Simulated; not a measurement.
{"formula": "Ca2MgMnSe4", "space_group": "P2/m", "property": "phonon spectrum", "method": {"name": "harmonic phonons by finite displacements in r²SCAN", "program": "The DFT code for the forces and phonopy 4.13 for the interpolation, with our own scripts for the force constants and sums", "known_error": "In our tests of r²SCAN on magnetic insulators, mostly with a U, the highest optical frequency at Γ, without any longitudinal shift, was typically 1% from the measured one and at worst 35% (17 crystals), and the entropy, which lacks the spins' part, up to 22% too low (4)."}, "notes": ["The force constants are from frozen waves at 8 distinct wavevectors, on a superlattice that is at least 8 Å across.", "The LO–TO splitting is from Born charges and ε∞ found by perturbation theory with PBEsol+U, on the crystal as relaxed in PBEsol+U, with a U of 3.9 eV on Mn, so the longitudinal modes and the highest frequency are less sure than the rest.", "The optical frequencies at Γ are without the shift of the longitudinal modes.", "On a superlattice under 10 Å across the displacements may be off by 5% or more, since it has few of the long waves on which they rest.", "The sums over the modes are given whether or not the crystal survives to each temperature, and leave out anharmonicity, thermal expansion and the spins' part.", "An instability between the calculated wavevectors could be missed, as could a weak one to a uniform strain.", "The Debye temperature is that of a Debye spectrum with the same mean frequency, and can lie far from the usual one, which rests on the sound waves.", "The dispersion's lines are in the reciprocal axes of the conventional cell, and run from Γ up to the wave that doubles the primitive cell. A point with * is interpolated, which is least sure for the lowest branches, and can make a real mode imaginary. At ζ = 0 the longitudinal modes have their shift for that direction. On a superlattice under 10 Å across, a low mode with * can be off by half or more, as one was in our test of HfVGe.", "Wavevectors q are in the reciprocal axes of the conventional cell.", "The remaining notes are on the crystal's structure and ground state.", "r²SCAN can choose the wrong magnetic order, or give one to a crystal that really has none."], "caution": "The crystal's structure or ground state is in some doubt; see the notes after the results.", "values": {"has_imaginary_modes": false, "highest_frequency_cm-1": 289, "optical_frequencies_at_gamma_cm-1": [81, 82, 108, 110, 112, 112, 117, 117, 128, 134, 161, 169, 171, 171, 177, 177, 188, 191, 202, 253, 274], "highest_longitudinal_frequency_at_gamma_cm-1": 284, "frequencies_at_zone_boundary_cm-1": {"q = (1/2, 0, 1/2)": [63, 64, 68, 69, 88, 100, 106, 113, 118, 126, 136, 144, 156, 157, 159, 164, 178, 188, 190, 195, 211, 212, 226, 247], "q = (1/2, 0, 0)": [67, 67, 71, 74, 88, 100, 103, 119, 121, 122, 123, 130, 133, 143, 165, 175, 175, 178, 182, 197, 210, 226, 265, 271], "q = (0, 0, 1/2)": [67, 68, 69, 71, 88, 104, 106, 119, 122, 127, 127, 128, 134, 138, 172, 176, 177, 178, 180, 192, 201, 226, 251, 289], "q = (1/2, 1/2, 1/2)": [79, 80, 84, 86, 103, 112, 113, 116, 116, 118, 121, 131, 138, 162, 169, 170, 182, 182, 186, 191, 201, 205, 261, 274], "q = (1/2, 1/2, 0)": [86, 87, 88, 97, 102, 121, 126, 126, 127, 130, 134, 138, 144, 148, 164, 175, 180, 189, 189, 193, 206, 218, 228, 230], "q = (0, 1/2, 1/2)": [87, 89, 89, 97, 104, 118, 120, 122, 122, 134, 136, 138, 139, 151, 161, 180, 181, 182, 196, 197, 207, 222, 225, 228], "q = (0, 1/2, 0)": [89, 93, 100, 109, 110, 114, 115, 117, 120, 129, 135, 138, 150, 156, 160, 164, 189, 190, 195, 195, 200, 202, 226, 247]}, "dispersion_cm-1": {"(ζ, 0, 0)": {"ζ = 0": [0, 0, 0, 81, 83, 110, 110, 112, 112, 117, 117, 131, 135, 161, 169, 171, 173, 177, 185, 191, 202, 250, 264, 275], "ζ = 1/8*": [17, 19, 32, 82, 87, 103, 107, 112, 114, 118, 119, 132, 136, 163, 167, 168, 173, 177, 187, 191, 202, 249, 265, 273], "ζ = 1/4*": [35, 37, 62, 83, 94, 97, 98, 108, 113, 120, 125, 135, 139, 157, 165, 167, 174, 176, 188, 192, 201, 245, 266, 269], "ζ = 3/8*": [53, 54, 81, 86, 88, 89, 102, 109, 117, 121, 129, 135, 139, 144, 165, 173, 175, 176, 185, 196, 204, 235, 265, 271], "ζ = 1/2": [67, 67, 71, 74, 88, 100, 103, 119, 121, 122, 123, 130, 133, 143, 165, 175, 175, 178, 182, 197, 210, 226, 265, 271]}, "(0, ζ, 0)": {"ζ = 0": [0, 0, 0, 82, 82, 108, 112, 112, 117, 117, 117, 128, 134, 161, 169, 171, 171, 177, 187, 188, 202, 253, 263, 274], "ζ = 1/8*": [31, 32, 52, 85, 97, 104, 107, 112, 117, 122, 128, 128, 134, 159, 166, 172, 175, 178, 186, 192, 201, 246, 262, 265], "ζ = 1/4*": [58, 62, 92, 96, 103, 105, 108, 114, 119, 131, 132, 136, 141, 152, 160, 174, 177, 182, 187, 199, 204, 227, 241, 259], "ζ = 3/8*": [79, 87, 100, 102, 107, 107, 115, 118, 127, 128, 134, 142, 146, 155, 159, 167, 181, 186, 197, 198, 205, 215, 217, 252], "ζ = 1/2": [89, 93, 100, 109, 110, 114, 115, 117, 120, 129, 135, 138, 150, 156, 160, 164, 189, 190, 195, 195, 200, 202, 226, 247]}, "(0, 0, ζ)": {"ζ = 0": [0, 0, 0, 81, 83, 110, 110, 112, 112, 117, 117, 129, 140, 161, 169, 171, 176, 177, 182, 191, 199, 244, 263, 284], "ζ = 1/8*": [18, 18, 32, 82, 87, 103, 107, 114, 115, 117, 118, 131, 140, 163, 166, 170, 176, 177, 184, 191, 199, 243, 260, 285], "ζ = 1/4*": [36, 36, 62, 84, 93, 95, 102, 110, 117, 121, 123, 134, 140, 155, 167, 170, 177, 177, 187, 188, 198, 241, 254, 286], "ζ = 3/8*": [52, 53, 82, 84, 86, 89, 106, 111, 121, 126, 127, 135, 136, 141, 171, 173, 177, 177, 184, 192, 198, 232, 251, 288], "ζ = 1/2": [67, 68, 69, 71, 88, 104, 106, 119, 122, 127, 127, 128, 134, 138, 172, 176, 177, 178, 180, 192, 201, 226, 251, 289]}}, "density_of_states": {"bin_width_cm-1": 20, "percent_of_modes": [0, 0, 1, 5, 13, 16, 14, 11, 9, 14, 6, 4, 4, 2, 0]}, "mean_frequency_cm-1": 148, "mean_frequency_by_element_cm-1": {"Ca": 180, "Mg": 189, "Mn": 117, "Se": 130}, "debye_temperature_of_the_mean_frequency_K": 284, "widest_gap_cm-1": 0, "zero_point_energy_meV_per_atom": 27.6, "vibrational_free_energy_meV_per_atom": {"50 K": 27, "100 K": 23, "200 K": 3, "298 K": -29, "600 K": -170, "1000 K": -416}, "vibrational_entropy_J_per_K_mol_atoms": {"50 K": 3.4, "100 K": 12.2, "200 K": 26.3, "298 K": 35.6, "600 K": 52.6, "1000 K": 65.2}, "isochoric_heat_capacity_J_per_K_mol_atoms": {"50 K": 8.0, "100 K": 17.2, "200 K": 22.5, "298 K": 23.8, "600 K": 24.7, "1000 K": 24.8}, "isochoric_specific_heat_at_298_K_J_per_g_K": 0.401, "mean_on_site_force_constant_N_per_m": {"Ca": 83, "Mg": 55, "Mn": 49, "Se": 86}, "rms_displacement_along_one_axis_at_298_K_Å": {"Ca": 0.097, "Mg": 0.111, "Mn": 0.116, "Se": 0.09}, "rms_displacement_along_one_axis_at_0_K_Å": {"Ca": 0.052, "Mg": 0.064, "Mn": 0.054, "Se": 0.043}, "rms_displacement_by_axis_at_298_K_Å": {"Ca": {"a": 0.1, "b": 0.094, "c": 0.095}, "Mg": {"a": 0.111, "b": 0.111, "c": 0.113}, "Mn": {"a": 0.117, "b": 0.114, "c": 0.116}, "Se": {"a": 0.089, "b": 0.091, "c": 0.091}}}, "structure": {"cell": {"a": 6.968, "b": 4.032, "c": 6.986, "beta": 109.55}, "sites": [["Ca", "1a", 0, 0, 0], ["Ca", "1f", 0, 0.5, 0.5], ["Mg", "1e", 0.5, 0.5, 0], ["Mn", "1g", 0.5, 0, 0.5], ["Se", "2m", 0.2706, 0, 0.7565], ["Se", "2n", 0.2716, 0.5, 0.2579]], "relaxed_in": "r²SCAN", "starting_structure": "a calculated one from the Alexandria database"}, "ground_state": {"method": "r²SCAN", "program": "dft", "energy_above_hull_meV_per_atom": 43, "magnetic_order": "antiferromagnetic"}, "notes_on_the_results": {"notes": ["The zone's boundary is listed only where a wave doubles the cell. The softest mode there has 52% of its kinetic energy on Se, 37% on Mn and 11% on Ca, and moves the atoms mostly along b. Mn moves furthest.", "The spectrum has no gap wider than 6 cm⁻¹.", "The forces are those of its calculated antiferromagnetic order at 0 K.", "The remaining notes are on the crystal's structure and ground state.", "Without a U, the gap in r²SCAN of a compound with moments on an open d shell can be several times too narrow."]}, "run_times": {"this_property": ["r²SCAN single point, 78 runs (spin-polarised): from 15 s (16 atoms, 64 k-points) to 50 s (32 atoms, 32 k-points) on 16 vCPUs (AMD EPYC), summing to 40 min.", "PBEsol+U single point (16 atoms, 30 k-points, spin-polarised): 15 s on 4 vCPUs (AMD EPYC).", "PBEsol+U single point (16 atoms, 120 k-points, spin-polarised): 16 s on 16 vCPUs (AMD EPYC).", "PBEsol+U relaxation (16 atoms, 30 k-points, spin-polarised, 5 steps): 12 s on 16 vCPUs (AMD EPYC).", "PBEsol+U single point with band energies, 3 runs (16 atoms, 120 k-points, spin-polarised): from 15 s (bands at 11 k-points) to 36 s (bands at 84 k-points) on 16 vCPUs (AMD EPYC), summing to 75 s.", "PBEsol+U DFPT permittivity and Born charges with their ground state (16 atoms, 40 k-points, further k-points of its own for the field's response, spin-polarised): 60 s on 16 vCPUs (AMD EPYC).", "phonopy, phonon spectrum and thermal properties from given force constants (8 atoms): 2 s on 4 vCPUs (AMD EPYC).", "phonopy, phonon density of states from given force constants (8 atoms): 2 s on 4 vCPUs (AMD EPYC).", "phonopy, phonon dispersion from given force constants (8 atoms): 2 s on 4 vCPUs (AMD EPYC).", "Together these used 11 vCPU-hours."]}}